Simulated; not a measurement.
{"formula": "CuPtCl6", "space_group": "C2/m", "property": "band gap", "method": {"name": "HSE06, without phonons or spin–orbit coupling, but for the values that name the coupling", "program": "dft", "known_error": "In our tests on 44 magnetic insulators of 3d metals, HSE06 missed the measured gap, mostly an edge of absorption, by 0.7 eV on average, and was usually too wide."}, "notes": ["Whether the gap is direct is judged in the zone of the magnetic cell, which is twice as large as the crystal's primitive cell and folds its bands.", "That is with the moments along c, and is only an estimate, since a magnet's band edges may be other states in the two methods.", "The remaining notes are on the crystal's structure and ground state.", "r²SCAN binds monovalent Cu in halides too weakly against divalent Cu and the metal, by 0.3 to 0.5 eV for each Cu atom in our tests against measurement. So it makes the real CuCl, CuBr and CuI unstable, and halides with less Cu too stable.", "r²SCAN+rVV10 can choose the wrong magnetic order, or give one to a crystal that really has none."], "structure": {"cell": {"a": 6.133, "b": 10.126, "c": 6.132, "beta": 112.65}, "sites": [["Cu", "2a", 0, 0, 0], ["Pt", "2d", 0, 0.5, 0.5], ["Cl", "4i", 0.2721, 0, 0.7291], ["Cl", "8j", 0.2455, 0.1548, 0.2463]], "relaxed_in": "r²SCAN+rVV10", "starting_structure": "a calculated one from the Alexandria database"}, "values": {"band_gap_eV": 1.63, "gap_type": "indirect, but nearly direct", "least_direct_gap_eV": 1.64, "band_gap_with_spin_orbit_eV": 1.65, "sizes_of_the_largest_moments_within_atomic_spheres_μB": {"Cu": 0.66}}, "ground_state": {"method": "r²SCAN+rVV10", "program": "dft", "energy_above_hull_meV_per_atom": 10, "band_gap_eV": 0.14, "band_gap_with_spin_orbit_eV": 0.15, "magnetic_order": "antiferromagnetic"}, "notes_on_the_results": {"notes": ["The gap with spin–orbit coupling is HSE06's, plus the 0.02 eV that the coupling adds to the gap in r²SCAN+rVV10 on this structure.", "The coupling changes the ground state's gap by at most a third, and on average narrows its direct gaps by under a third of the least one, so the bands are taken not to be inverted by it."]}, "run_times": {"this_property": ["HSE06 single point with band energies, 2 runs (16 atoms, 24 k-points, bands at 7 k-points, spin-polarised): 61 to 86 s each on 16 vCPUs (Intel Xeon)."]}}